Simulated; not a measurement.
{"material": "amorphous Sn₇₂In₂₃Ga₅ oxide", "nominal_atomic_percent": {"Ga": 1.75, "In": 8.04, "O": 65.03, "Sn": 25.17}, "how_its_cells_were_made": "The learned potential PET-MAD-S 1.6 cooled 6 melts of about 101 atoms (starting temperature 3300 to 3800 K) at 72 to 250 K/ps, with its pressure corrected to DFT's, to 45% of their starting temperature, and then to 300 K in a few ps. VASP, in r²SCAN+rVV10 without spin, then relaxed each glass's atoms and volume at 0 K. Springs kept the hot anions from pairing. So fast a quench leaves more disorder than a real glass has, and the composition may really crystallise or unmix.", "cell": "Number 3 of 6. One cell's values scatter about the glass's.", "atoms_in_the_cell": {"Ga": 2, "In": 8, "O": 65, "Sn": 25}, "structure": {"method": "A learned potential's quench, last relaxed in r²SCAN+rVV10 by our DFT code.", "cubic_cell_side_angstrom": 10.825, "positions_angstrom": {"Ga": [[5.16, 0.33, 9.17], [10.18, 4.17, 1.16]], "In": [[9.25, 7.88, 6.3], [6.89, 3.43, 0.94], [5.4, 8.03, 1.25], [10.78, 8.79, 9.34], [6.77, 9.31, 4.43], [6.97, 8.15, 9.06], [2.08, 0.74, 8.45], [2.92, 3.32, 1.91]], "O": [[7.82, 6.57, 7.8], [1.43, 7.51, 10.52], [5.71, 1.23, 3.84], [8.43, 4.74, 1.44], [0.23, 3.7, 2.78], [3.81, 10.5, 8.04], [5.44, 2.13, 8.74], [2.66, 1.83, 3.64], [7.11, 1.23, 0.98], [7.18, 4.63, 5.52], [7.02, 1.9, 6.5], [8.95, 9.08, 8.1], [8.15, 9.92, 5.73], [2.76, 7.24, 5.8], [8.97, 3.99, 7.63], [6.9, 9.07, 0.08], [9.03, 6.12, 3.59], [1.41, 6.28, 3.55], [9.63, 2.3, 1.1], [8.77, 2.81, 4.16], [5.73, 4.52, 7.69], [2.44, 5.06, 0.71], [9.02, 0.14, 2.79], [6.37, 9.76, 2.44], [0.35, 0.62, 4.14], [0.37, 3.62, 5.33], [1.51, 10.54, 10.21], [5.24, 7.7, 7.43], [0.73, 10.01, 7.78], [4.84, 2.73, 1.29], [0.81, 4.36, 7.93], [7.52, 4.19, 9.86], [3.62, 8.67, 0.37], [10.5, 4.48, 10.2], [10.65, 6.88, 8.34], [0.75, 0.36, 1.76], [10.72, 6.29, 5.9], [7.39, 7.38, 5.21], [1.43, 8.76, 2.23], [2.47, 8.01, 8.12], [8.28, 1.43, 8.9], [1.48, 1.72, 6.57], [9.67, 10.31, 10.62], [6.86, 6.89, 2.2], [10.67, 6.05, 1.52], [2.98, 4.59, 6.4], [3.7, 7.01, 2.38], [1.52, 2.61, 0.46], [5.24, 6.21, 4.76], [2.83, 5.52, 8.87], [10.61, 9.0, 4.97], [9.23, 8.62, 2.01], [6.43, 3.92, 3.08], [4.09, 2.19, 5.92], [2.47, 10.19, 5.57], [5.31, 7.0, 10.14], [3.77, 10.59, 2.6], [2.9, 2.69, 8.95], [6.46, 10.14, 8.38], [4.92, 9.69, 5.28], [4.38, 0.28, 0.04], [9.75, 1.07, 6.56], [0.31, 1.94, 9.01], [8.68, 7.02, 10.31], [3.19, 4.31, 3.74]], "Sn": [[3.36, 7.26, 9.73], [0.04, 1.13, 10.81], [5.33, 0.81, 1.77], [9.17, 5.51, 9.04], [8.12, 0.1, 7.45], [7.05, 5.7, 3.8], [10.66, 9.69, 3.05], [6.22, 6.16, 6.59], [0.48, 10.68, 5.96], [3.88, 0.49, 4.58], [7.24, 3.0, 8.27], [8.79, 6.75, 1.47], [1.52, 6.18, 7.25], [2.34, 3.09, 5.17], [1.64, 4.06, 9.81], [10.57, 2.8, 7.22], [8.11, 10.23, 1.11], [3.35, 6.23, 4.19], [1.71, 6.81, 1.57], [3.69, 8.89, 6.73], [4.16, 3.35, 7.62], [10.66, 5.21, 4.19], [2.5, 10.16, 1.08], [10.07, 1.88, 3.08], [6.88, 2.72, 4.69]]}}, "density": {"method": "The volume that VASP's r²SCAN+rVV10 gave after the learned potential's quench.", "known_error": "It was 4% from the measured density (root mean square) in 45 oxide glasses and dense films.", "g_per_cm3": 6.63}, "thermal_conductivity": {"method": "Calculated by the harmonic theory of Allen and Feldman, in r²SCAN+rVV10 without spin, by our plane-wave PAW DFT code. That relaxed the cell's atoms again at its volume, to 0.003 eV/Å, and found its force constants by perturbation theory, at 500 eV and Γ. They were interpolated to 4×4×4 wavevectors, with the long-ranged forces of the Born charges. A mode's diffusivity sums its couplings to the others by the heat flux, and we gave that sum's delta function a Gaussian's standard deviation of 1.1 meV, which is four spacings of the lower half of the modes. The modes have Bose–Einstein statistics, and the structure is frozen at every temperature. Anharmonicity, the long free paths of sound waves, any electrons' heat and a film's interfaces are left out.", "known_error": "It usually reads low, and it failed its check on films. For about 55 bulk oxide glasses at room temperature, it gave a median 0.8 of the measured value, and 0.65 to 1.1 for eight in ten. About a quarter of those were measured as diffusivities, which we multiplied by our own heat capacities. For 19 oxide and nitride films the median was 0.8 too, but that range was 0.5 to 1.6, and it predicted the changes between one laboratory's films no better than assuming none. In–Zn and In–Ga–Zn oxides read 0.45 to 0.75, and no oxide of Hf or Zr could be checked. Other temperatures are nearly unchecked, and the cold values can be much lower still, as Si₃N₄'s was at 100 K.", "at_300_k_w_per_m_k": 0.83, "along_x_y_and_z_at_300_k_w_per_m_k": [0.811, 0.825, 0.855], "by_temperature_w_per_m_k": {"100 K": 0.447, "150 K": 0.598, "200 K": 0.704, "250 K": 0.778, "300 K": 0.83, "400 K": 0.894, "500 K": 0.929, "600 K": 0.95}}, "dielectric_response": {"method": "Perturbation theory in r²SCAN+rVV10 by our DFT code, on a shifted 2×2×2 mesh, with the ions' part from the harmonic modes at Γ. One soft mode can dominate that part in a cell.", "known_error": "These weren't themselves checked against measurements. In 356 oxide cells both constants were a median 2% above those of a method in VASP, whose static constant erred by about 25% against measured oxides. That one was 1.6 to 1.8 times too high for five of nine films with much La or Zr, and only 0.4 to 0.6 of the four highest measured constants, those of Nb₂O₅, SrTa₂O₆, LaLuO₃ and a bismuth borate.", "electronic_dielectric_constant": 4.33, "static_dielectric_constant": 13.8, "mean_born_charges_e": {"Ga": 3.01, "In": 3.47, "O": -2.1, "Sn": 4.1}}, "notes_on_the_results": {"remarks": ["1 of the 6 melts showed Bragg peaks at first, and ended amorphous only when cooled again, faster."]}, "run_times": ["r²SCAN+rVV10 relaxation, perturbation theory with a field and Allen–Feldman sums in our DFT code (100 atoms): 632 s on 16 vCPUs (AMD EPYC)."]}